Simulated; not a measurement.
{"formula": "C9H24Ga2N2", "space_group": "P2/c", "property": "band gap under pressure", "method": {"name": "r²SCAN+rVV10, from cells of slightly less and more volume with the shape and atoms relaxed, at 0 K", "program": "dft", "known_error": "In our tests of r²SCAN on nine mostly stiff crystals without moments, the gap's dE/d ln V was on average 1.0 eV from the measured one and its dE/dP 7 meV per GPa, though a soft crystal's error per GPa can be many times that."}, "notes": ["Its molecules, chains or layers are only weakly bound to one another, so the modulus, and any slope per GPa, is rough.", "The remaining notes are on the crystal's structure and ground state.", "In a crystal of molecules, the gap in r²SCAN+rVV10 was typically 35 to 45% narrower than by G₀W₀ in our tests."], "structure": {"cell": {"a": 7.586, "b": 7.204, "c": 12.528, "beta": 114.56}, "sites": [["N", "4g", 0.1711, 0.1941, 0.2909], ["H", "4g", -0.0057, 0.0154, 0.6773], ["H", "4g", 0.1639, 0.3291, 0.8151], ["H", "4g", 0.1655, 0.2819, 0.6205], ["H", "4g", 0.1797, 0.0796, 0.5454], ["H", "4g", 0.1972, 0.2907, 0.9616], ["H", "4g", 0.2249, 0.2154, 0.1397], ["H", "4g", 0.2685, 0.4211, 0.2236], ["H", "4g", 0.3815, 0.3984, 0.9327], ["H", "4g", 0.3454, 0.003, 0.4188], ["H", "4g", 0.3795, 0.2338, 0.6027], ["H", "4g", 0.3655, -0.01, 0.2824], ["H", "4g", 0.4728, 0.1786, 0.3798], ["Ga", "4g", 0.1125, 0.3669, 0.4096], ["C", "2e", 0, 0.0728, 0.25], ["C", "4g", 0.1687, 0.3046, 0.1895], ["C", "4g", 0.2245, 0.3883, 0.9034], ["C", "4g", 0.2214, 0.2262, 0.5594], ["C", "4g", 0.3494, 0.0842, 0.3465]], "relaxed_in": "r²SCAN+rVV10", "starting_structure": "a measured one from the Crystallography Open Database"}, "values": {"gap_slope_with_pressure_meV_per_GPa": 217, "gap_slope_with_log_volume_eV": -2.16, "least_direct_gap_slope_with_log_volume_eV": -2.32, "hydrostatic_bulk_modulus_GPa": 10.0}, "ground_state": {"method": "r²SCAN+rVV10", "program": "dft", "energy_above_hull_meV_per_atom": 160, "band_gap_eV": 5.17, "magnetic_order": "none"}, "notes_on_the_results": {"notes": ["With 2% less and more volume (steps of 0.02 in ln V), and the shape and atoms relaxed, the pressure changes by +0.22 and −0.18 GPa, which is a bulk modulus of 10.0 GPa. Each 1% of volume changes a by 0.36%, b by 0.28% and c by 0.36%, and the angles too.", "The r²SCAN+rVV10 gap changes by +44 meV when squeezed and by −43 meV when stretched, so dE/d ln V is −2.16 eV and dE/dP is 217.1 meV per GPa.", "The least direct gap changes by +47 meV when squeezed and by −46 meV when stretched, so its dE/d ln V is −2.32 eV and its dE/dP is 232.3 meV per GPa.", "The remaining notes are on the crystal's structure and ground state.", "Its volume ends 7% smaller than in the measured structure from which it began. The calculation leaves out thermal and zero-point expansion."]}, "run_times": {"this_property": ["r²SCAN+rVV10 relaxation in a fixed cell, 9 runs (74 atoms, 60 k-points): from 14 s (2 steps) to 1.8 min (7 steps) on 16 vCPUs, summing to 7.8 min.", "r²SCAN+rVV10 single point with band energies, 3 runs (74 atoms, 18 k-points, bands at 40 k-points): 23 to 34 s each on 16 vCPUs (Intel Xeon), summing to 81 s.", "Together these used 2.5 vCPU-hours."]}}